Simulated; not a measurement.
{"what": "the N 1s XPS line, atom by atom", "series": ["the N 1s line in this stack, by the atom's bonds and depth, with typical atoms of the commonest and the most unlike bondings"], "stack": "orthorhombic Hf₀.₅Zr₀.₅O₂ between TiN(111) electrodes with 5.6 more O per nm²", "model": "The clean cell has 374 atoms and an area of 160 Å², with sides of 15.2 and 10.5 Å. It repeats the electrode and the oxide with no vacuum, so it's a shorted capacitor with two interfaces, whose outer planes of metal are 18.1 Å apart. The electrode is 7 atomic planes of rock-salt TiN(111), ending in Ti. It's strained by +1.6% and +1.3% in the plane, to fit the oxide, which has r²SCAN's lattice. The oxide has 9 O atoms beyond its formula for each interface. Its interior is polarised across the layers, from interface 2 towards interface 1, and its planes of Hf and Zr alternate. From interface 1 to 2, its planes of 12 cations have 20, 24, 25, 24, 24, 24 and 21 O atoms before, between and after them. The oxide's first layer at interface 1 is polarised the other way, which makes a head-to-head wall about 5 Å in, with an extra O atom. The learned potential PET-MAD annealed its faces from 2200 K, with springs that kept the electrode whole and the layers from mixing. r²SCAN took the lowest of 3 such stacks, tried 14 local disturbances on it (none of the last round lowered it by over 0.06 eV), and relaxed its atoms and period. It is one model, and a real interface has many structures. The Zr atoms at the head-to-head wall can trap electrons, which then count in the charge state of a defect beside them.", "method": "XPS binding energies by ΔSCF in VASP 6.6.1, with plane waves to 420 eV and PAW potentials, in the meta-GGA r²SCAN, the meta-GGA LAK and the GGA PBEsol, each self-consistent. A binding energy is the total energy with one core electron taken from one atom, less the ground state's, with the atoms held. The valence electrons relax about the hole. The hole is spherical and has no spin, and the other core electrons are frozen, so there are no multiplets, spin–orbit splittings, satellites or widths. The structures were relaxed beforehand in our DFT code's r²SCAN. The runs have the one k-point (¼, ¼, 0), 0.2 eV of Gaussian smearing and no spin. The electron goes to the Fermi level, so the cell stays neutral. The hole's periodic images are removed by this study's own model of a Gaussian charge between grounded plates, with the oxide's calculated optical permittivity. The metal's electrons screen the hole, partly on its own atom, whose gain is counted in the bands within about 1 eV of the Fermi level. Holes are made only in the metal and within about 5.5 Å of it, since in so small a cell a further one and its images can pull the oxide's conduction band down to the Fermi level. The PAW files are Hf_sv_GW, N, O, Ti_sv and Zr_sv. Where mixing didn't settle, a run went on by direct minimisation, and any error from FEXCP is that first try's.", "known_errors": "Against measurements, this study's HSE06 values (r²SCAN's at metals) were off on average by 0.32 eV (28.4%) in 55 shifts of atoms at interfaces or defects (with the right sign in 50 of the 51 of 0.3 eV or more), 0.33 eV (12.1%) in 16 shifts between layers (with the right sign in 16 of the 16 of 0.3 eV or more) and 0.42 eV (42% of a typical shift of 1 eV) in 38 lines counted from another element's or from a metal's Fermi level. Our marks are 25% with nine right signs in ten for each of the first two groups, and 0.5 eV for the third. By those, the first misses. Without GeO₂'s values, whose miss led us to change Ge's PAW file, the first group was 0.29 eV (26.6%) off, and the first misses. 49 more measured values have no calculated one. A measured peak's assignment to a bonding is itself often inferred, and some were measured on another shell, as Ga's and Ge's 3d. As a test of the frozen core, HSE06's shifts between gas molecules were set against all-electron ΔSCF in PySCF: N 1s was, on average over 5 shifts, 0.07 eV (2%) off. The oxide's binding energies include this model's interface dipole, and are probably too high: against 18 measurements, such stacks' barriers for electrons in our DFT code's HSE06 were 0.8 eV off on average (25%) with oxidised interfaces and 1.3 eV (42%) with stoichiometric ones, mostly too low. In r²SCAN, in two stacks on Ru, a 4 × 4 mesh of k-points lowered the metal's line by 0.12 to 0.13 eV, which can be most of a metal atom's shift, and six of the oxide's by up to 0.06 eV (6% of a shift of 1 eV). In four stacks, twice the area moved eight of the oxide's lines by −0.07 to +0.12 eV. It raised most those whose hole draws part of an electron into the oxide, as happens where the barrier is low. ", "conventions": "A shift is positive where the binding energy is higher, and counts from a layer's mean line in the clean stack: N 1s from that of the electrode. A mean line is that of the layer's regular inner atoms, with their mean initial state and the mean screening of up to three of them. In the oxide they are those 3 to 5.5 Å from the metal, which screens them more than it would a thick film, and so unevenly that this zero is uncertain by a few tenths of an eV. A shift's initial-state part is that of the core's Kohn–Sham level in the ground state, and its final-state part is the rest, which comes from how the hole is screened. Each binding energy is calculated as a difference from the same line in a gas, and put on an absolute scale by the measured N 1s at 405.56 eV in NH₃ (as given in Huang, J. Chem. Theory Comput., 20, 7990, 2024). A shift uses no measured value. Bader charges are our DFT code's, in r²SCAN, without the hole. Atoms keep their numbers in the clean stack. A depth counts from the plane that divides two layers, which an interface's own atoms can lie on either side of.", "mean_lines": [{"line": "N 1s", "layer": "electrode", "inner_atoms": 20, "of_which_a_hole_counts_in_the_mean": 1, "shift_eV": "the zero", "N 1s binding energy from the Fermi level, eV": {"r²SCAN": 396.98, "LAK": 396.9, "PBEsol": 397.24}, "standard_deviation_of_their_initial_state_shifts_in_PBEsol_eV": 0.02}], "atoms_with_a_hole": [{"atom": "N71", "place": "3.5 Å into the electrode from the electrode's outer plane at interface 1", "bonds_angstrom": {"Ti93": 2.136, "Ti46": 2.142, "Ti50": 2.142, "Ti89": 2.142, "Ti51": 2.181, "Ti88": 2.186}, "bader_charge": -1.81, "N 1s shift, eV": {"r²SCAN": 0.01, "LAK": 0.01, "PBEsol": 0.01}, "parts_of_PBEsol's_shift_eV": {"initial_state": 0.01, "final_state": 0.0}, "N 1s binding energy from the Fermi level, eV": {"r²SCAN": 396.98, "LAK": 396.91, "PBEsol": 397.25}}, {"atom": "N112", "place": "1.0 Å into the electrode from the electrode's outer plane at interface 1", "bonds_angstrom": {"Ti129": 2.059, "Ti133": 2.077, "Ti132": 2.094, "Ti90": 2.114, "Ti94": 2.125, "Ti91": 2.16}, "bader_charge": -1.89, "N 1s shift, eV": {"r²SCAN": 0.67, "LAK": 0.67, "PBEsol": 0.62}, "parts_of_PBEsol's_shift_eV": {"initial_state": 0.49, "final_state": 0.13}, "N 1s binding energy from the Fermi level, eV": {"r²SCAN": 397.64, "LAK": 397.57, "PBEsol": 397.86}}], "agreement_of_the_functionals_on_those_shifts": {"margin": 0.1, "all methods": {"on_each_atom's_sign": {"agree": 1, "disagree": 0, "too_close_to_tell": 1}, "on_each_pair's_order": {"agree": 1, "disagree": 0}}, "LAK against r²SCAN": {"on_each_atom's_sign": {"agree": 1, "disagree": 0, "too_close_to_tell": 1}, "on_each_pair's_order": {"agree": 1, "disagree": 0}, "mean_difference": 0.0, "mean_absolute_difference_as_percent_of_the_mean_size": 0.0, "mean_absolute_difference_in_changes_between_atoms_as_percent_of_their_mean_size": 0.0}, "PBEsol against r²SCAN": {"on_each_atom's_sign": {"agree": 1, "disagree": 0, "too_close_to_tell": 1}, "on_each_pair's_order": {"agree": 1, "disagree": 0}, "mean_difference": -0.025, "mean_absolute_difference_as_percent_of_the_mean_size": 7.4, "mean_absolute_difference_in_changes_between_atoms_as_percent_of_their_mean_size": 7.6}}, "PBEsol's initial-state shifts of all the N atoms, with no hole": [{"layer": "electrode", "bonded_to": "six Ti", "atoms": 60, "mean_eV": 0.29, "range_eV": [-0.03, 0.53]}], "median minutes for one hole on 32 CPUs, with each functional starting from the last one's orbitals": {"PBEsol": 24.0, "r²SCAN": 19.0, "LAK": 17.3}, "run_times": ["single points of the ground state in VASP, in PBEsol, then r²SCAN, then LAK (374 atoms): 4,543 s on 32 vCPUs (AMD EPYC).", "single points with a core hole in VASP, in PBEsol, then r²SCAN, then LAK, 2 runs (374 atoms): 2,718 to 4,521 s each on 32 vCPUs (AMD EPYC, Intel Xeon)."]}